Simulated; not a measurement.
{"formula": "HfTi2Al5", "space_group": "I4/mmm", "property": "optical response and colour of a metal", "method": {"name": "r²SCAN", "program": "dft", "known_error": "In our tests on 21 metals, its reflectance near 633 nm missed the measured one by 4 percentage points in the median, but by 19 to 28 in copper, TiN and AuAl₂, and in an earlier test by 38 in VN."}, "notes": ["The spectrum is that of independent particles, without local fields or spin–orbit coupling. The free electrons' damping isn't calculated, but taken as 0.1 eV. The transitions between bands are smeared by 0.1 eV, and their lifetimes, which would smooth peaks and dips, are left out.", "A reflectance is a flat surface's at normal incidence, and the colour is that of its mirror reflection in daylight. They and ε are means over polarisations. The film is free-standing and has that mean ε, and the sunlight is AM1.5G. The sphere is far smaller than the wavelength, and a value for a range is a mean over photon energy.", "The lowest plasmon is taken as the first energy at which ε₁ rises through zero with an ε₂ under 2, or under 5 if that zero is sharp. The strongest peak of energy loss can lie far higher. Over 8 eV ε₁ often grazes zero, so the plasmon can be many eV wide, and another zero could have counted. Its energy hasn't been tested against measurement."], "values": {"unscreened_plasma_energy_of_free_electrons_eV": 3.95, "least_unscreened_plasma_energy_over_polarisations_eV": 3.2, "polarisation_of_plasmon_and_onset": "across c", "lowest_plasmon_eV": 16.76, "interband_onset_eV": null, "reflectance_percent": {"450 nm": 52, "550 nm": 55, "633 nm": 59, "650 nm": 59}, "permittivity_at_633_nm": {"ε1": -0.14, "ε2": 28}, "interband_ε2": {"0.5 eV": 41, "0.75 eV": 24, "1 eV": 24, "1.25 eV": 33, "1.5 eV": 31, "2 eV": 27, "3 eV": 17, "5 eV": 12}, "plasmonic_quality_−ε1/ε2_at_633_nm": 0.0, "colour_CIELAB": {"L*": 80, "a*": 2, "b*": 3, "C*": 4}, "sunlight_absorbed_by_an_opaque_piece_percent": 43, "daylight_through_a_10_nm_film_percent": 20, "width_of_hyperbolic_range_eV": 0.0, "absorption_of_a_small_sphere_in_water_um2_per_um3": {"400 to 700 nm": 13, "700 to 1350 nm": 4.1}, "mean_interband_ε2_from_800_to_2500_nm": 29}, "structure": {"cell": {"a": 3.985, "c": 16.543}, "sites": [["Hf", "2a", 0, 0, 0], ["Ti", "4e", 0, 0, 0.2429], ["Al", "2b", 0, 0, 0.5], ["Al", "8g", 0, 0.5, 0.129]], "relaxed_in": "r²SCAN", "starting_structure": "a calculated one from the Alexandria database"}, "ground_state": {"method": "r²SCAN", "program": "dft", "energy_above_hull_meV_per_atom": 15, "magnetic_order": "none"}, "notes_on_the_results": {"notes": ["The free electrons' plasma energy is 3.95 eV (4.3 across c and 3.2 along c). The plasmon is given for light polarised across c, where the crystal conducts best. That polarisation's ε₁ first rises through zero at 0.91 eV, but with an ε₂ of 26 that is too damped to count as a plasmon. The lowest zero that is sharp, or has little loss, is the plasmon at 16.76 eV.", "Up to 8 eV, the mean ε₂ of the transitions between bands has a local peak of 32 at 1.4 eV. For light polarised across c, the ε₂ of the transitions between bands is already over 1 at 0.3 eV, the lowest energy that is looked at, so no onset is given. A clear window, in which it stays under 1 just above the plasmon, is looked for only where the plasmon lies under 5 eV.", "At 633 nm, by axis, ε is −0.54 + 25i across c and 0.66 + 34i along c. Depending on the polarisation, it reflects 58% across c and 62% along c, a contrast of 4 points.", "The absorption of a small sphere of it in water has no strong, clear peak between 0.5 and 5 eV, but rises to 45 μm² per μm³ by 5 eV. The sphere's plasmon needs ε₁ near −3.5 and a small ε₂.", "From 2.20 eV to 2.88 eV, ε₁ is negative for one polarisation and positive for another, and that is the widest of several such stretches. But to count as hyperbolic it has to be larger in size than ε₂ in both, and no such range is 0.05 eV wide. Within that stretch it comes nearest at 2.32 eV, where ε is 1.1 + 20i across c and −3.4 + 22i along c."]}, "run_times": {"this_property": ["r²SCAN single point with independent-particle optics (8 atoms, 512 k-points, 55 empty bands): 4.9 min on 4 vCPUs (AMD EPYC)."]}}